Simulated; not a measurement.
{"formula": "Nb12O29", "space_group": "C2/m", "property": "phonon spectrum", "method": {"name": "harmonic phonons by finite displacements in r²SCAN", "program": "Our DFT code for the forces and phonopy 4.13 for the interpolation, with our own scripts for the force constants and sums", "known_error": "In our tests of r²SCAN, 11 of 136 crystals with a measured structure had an imaginary mode, and in 7 crystals whose lowest mode was at 20i to 73i cm⁻¹, VASP's lay within 9 cm⁻¹ of it."}, "notes": ["The force constants are from frozen waves at 6 distinct wavevectors, on a superlattice that is at least 7 Å across.", "The electrons are smeared by 0.15 eV, which weakens any anomaly that comes from the Fermi surface.", "The zone's boundary is listed only where a wave doubles the cell.", "The k-points can move a metal's low modes far: in our tests a denser mesh raised one by half in one metal, and made a large imaginary one real in another.", "The spectrum is that of this magnetic state, and weak moments that the real metal lacks could hide an instability.", "The dispersion's lines are in the reciprocal axes of the conventional cell, and run from Γ up to the wave that doubles the primitive cell. A point with * is interpolated, which is least sure for the lowest branches, and can make a real mode imaginary. On a superlattice under 10 Å across, a low mode with * can be off by half or more, as one was in our test of HfVGe. Only the lowest and the highest modes are listed, and … stands for the rest.", "A negative frequency is an imaginary one.", "Wavevectors q are in the reciprocal axes of the conventional cell.", "The remaining notes are on the crystal's structure and ground state.", "Without a U, r²SCAN can turn an insulating oxide or halide with moments into a metal.", "r²SCAN can give a metal moments that are too large, or that the real one lacks, and can choose the wrong order."], "caution": "Some of these results are doubtful; see the notes after them.", "values": {"has_imaginary_modes": true, "most_imaginary_frequency_cm-1": -70, "most_imaginary_at": "q = (0, 0, 1/2)", "highest_frequency_cm-1": 968, "optical_frequencies_at_gamma_cm-1": [-69, -67, 54, 58, 63, 68, 79, 80, 85, 97, 102, 111, 115, 134, 134, 138, 141, 142, 143, 145, 158, 163, 167, 167, 172, 179, 182, 189, 205, 208, 210, 216, 223, 232, 237, 238, 242, 243, 245, 247, 253, 254, 257, 258, 260, 263, 266, 266, 269, 270, 270, 271, 272, 273, 274, 276, 277, 284, 285, 287, 289, 292, 294, 296, 297, 301, 304, 304, 306, 325, 333, 338, 338, 347, 353, 360, 370, 378, 396, 399, 410, 418, 431, 432, 441, 443, 445, 452, 465, 466, 471, 472, 475, 488, 492, 511, 513, 555, 555, 616, 622, 640, 642, 664, 665, 665, 673, 676, 712, 720, 725, 749, 793, 828, 842, 869, 889, 898, 905, 956], "frequencies_at_zone_boundary_cm-1": {"q = (0, 0, 1/2)": [-70, -66, 33, 34, 34, 38, 68, 68, 73, 75, 78, 78, 99, 100, 109, 114, 119, 129, 138, 141, 144, 149, 152, 153, 157, 163, 173, 173, 174, 189, 194, 206, 206, 208, 220, 224, 234, 236, 236, 239, 245, 245, 247, 252, 254, 258, 260, 263, 263, 265, 266, 267, 268, 269, 271, 273, 274, 277, 277, 279, 282, 282, 287, 289, 292, 292, 295, 296, 297, 305, 307, 309, 326, 334, 337, 338, 347, 356, 360, 364, 373, 396, 402, 408, 414, 432, 437, 441, 443, 445, 450, 465, 467, 471, 472, 475, 488, 492, 511, 513, 555, 555, 616, 622, 639, 640, 664, 665, 669, 673, 675, 712, 720, 724, 748, 794, 820, 849, 861, 888, 900, 912, 954], "q = (1, 0, 1/2)": [-66, -63, 44, 51, 56, 59, 74, 85, 89, 100, 101, 106, 108, 110, 119, 124, 126, 130, 131, 135, 138, 148, 151, 153, 160, 167, 168, 172, 172, 176, 190, 199, 200, 207, 212, 217, 225, 226, 232, 232, 238, 240, 240, 240, 253, 257, 260, 263, 264, 264, 271, 271, 273, 276, 277, 280, 281, 281, 284, 285, 286, 290, 291, 293, 293, 295, 297, 301, 303, 316, 317, 322, 327, 329, 330, 335, 344, 360, 371, 383, 384, 389, 392, 404, 412, 427, 432, 438, 439, 441, 441, 449, 462, 468, 470, 475, 488, 492, 511, 513, 554, 556, 616, 622, 638, 644, 664, 664, 666, 674, 678, 711, 714, 726, 764, 780, 819, 850, 857, 891, 892, 921, 940], "q = (1, 0, 0)": [-66, -63, 48, 57, 62, 68, 73, 78, 85, 99, 102, 105, 109, 112, 119, 124, 125, 125, 128, 138, 139, 141, 149, 158, 161, 163, 165, 168, 179, 182, 194, 195, 201, 207, 215, 220, 223, 226, 231, 231, 236, 238, 241, 242, 256, 256, 260, 262, 265, 266, 266, 270, 273, 274, 277, 281, 281, 282, 282, 283, 286, 288, 292, 293, 294, 297, 298, 301, 305, 312, 317, 322, 328, 330, 333, 341, 342, 359, 372, 380, 384, 385, 393, 404, 411, 427, 432, 434, 441, 441, 443, 450, 462, 469, 471, 475, 488, 492, 511, 513, 554, 556, 616, 622, 637, 645, 663, 664, 665, 674, 682, 712, 713, 727, 763, 781, 814, 852, 857, 890, 894, 925, 939], "q = (1/2, 1/2, 0)": [84, 86, 94, 97, 102, 103, 105, 108, 114, 118, 122, 124, 134, 134, 146, 154, 155, 159, 166, 168, 172, 176, 181, 184, 192, 194, 197, 200, 201, 202, 205, 214, 217, 218, 230, 232, 236, 240, 246, 248, 250, 267, 267, 274, 278, 287, 289, 290, 300, 301, 305, 307, 310, 316, 318, 321, 325, 329, 333, 338, 338, 339, 340, 342, 347, 351, 351, 358, 364, 364, 368, 370, 371, 376, 380, 380, 381, 385, 386, 388, 389, 396, 399, 401, 407, 407, 408, 410, 411, 413, 424, 431, 443, 449, 572, 574, 594, 598, 598, 627, 651, 656, 657, 665, 668, 685, 686, 711, 715, 738, 738, 766, 772, 798, 814, 850, 874, 882, 882, 909, 921, 926, 968], "q = (1/2, 1/2, 1/2)": [85, 88, 91, 99, 104, 105, 108, 108, 110, 120, 120, 124, 133, 134, 147, 148, 156, 160, 163, 168, 176, 176, 180, 185, 192, 192, 195, 199, 202, 205, 205, 215, 215, 218, 227, 230, 232, 243, 249, 249, 253, 265, 268, 271, 282, 285, 289, 293, 295, 303, 306, 310, 311, 317, 317, 320, 321, 330, 332, 333, 334, 342, 344, 347, 348, 350, 352, 353, 357, 368, 368, 371, 372, 376, 380, 381, 382, 386, 386, 387, 389, 396, 400, 402, 404, 407, 409, 410, 411, 413, 424, 431, 444, 449, 573, 574, 593, 598, 598, 628, 652, 653, 658, 666, 668, 685, 687, 712, 715, 737, 738, 768, 774, 798, 812, 853, 869, 876, 886, 915, 920, 926, 967]}, "dispersion_cm-1": {"(ζ, 0, 0)": {"ζ = 0": [-69, -67, 0, 0, 0, 54, 58, 63, 68, 79, 80, 85, 97, 102, 111, 115, 134, "…", 869, 889, 898, 905, 956], "ζ = 1/2*": [-68, -65, 27, 35, 62, 65, 72, 75, 79, 81, 84, 97, 104, 106, 110, "…", 865, 890, 895, 913, 950], "ζ = 1": [-66, -63, 48, 57, 62, 68, 73, 78, 85, 99, 101, 105, 109, 112, 119, "…", 857, 890, 894, 925, 939]}, "(0, ζ, 0)": {"ζ = 0": [-69, -67, 0, 0, 0, 54, 58, 63, 68, 79, 80, 85, 97, 102, 111, 115, 134, "…", 869, 889, 898, 905, 956], "ζ = 1/2*": [85, 86, 94, 95, 101, 103, 107, 107, 114, 119, 121, 124, 134, 137, 144, "…", 882, 909, 922, 925, 968], "ζ = 1": [-66, -63, 48, 57, 62, 68, 73, 78, 85, 99, 101, 105, 109, 112, 119, "…", 857, 890, 894, 925, 939]}, "(0, 0, ζ)": {"ζ = 0": [-69, -67, 0, 0, 0, 54, 58, 63, 68, 79, 80, 85, 97, 102, 111, 115, 134, "…", 869, 889, 898, 905, 956], "ζ = 1/4*": [-70, -67, 17, 19, 45, 47, 50, 67, 69, 74, 77, 85, 97, 104, 113, "…", 865, 890, 898, 909, 955], "ζ = 11/24*": [-70, -66, 31, 33, 36, 39, 68, 68, 73, 75, 77, 78, 98, 101, 109, 114, "…", 861, 888, 899, 911, 954], "ζ = 1/2": [-70, -66, 33, 34, 35, 38, 68, 68, 73, 75, 78, 78, 99, 100, 109, "…", 861, 888, 900, 912, 954]}}, "density_of_states": {"bin_width_cm-1": 50, "percent_of_modes": [0, 4, 9, 10, 10, 12, 12, 9, 7, 2, 1, 3, 3, 4, 3, 2, 1, 3, 2, 0], "percent_imaginary": 0.2}, "mean_frequency_cm-1": null, "zero_point_energy_meV_per_atom": null, "vibrational_entropy_J_per_K_mol_atoms": null, "isochoric_heat_capacity_J_per_K_mol_atoms": null}, "measured": ["Measured: highest zone-centre phonon 985 cm⁻¹ (powder, 295 K, Raman)."], "structure": {"cell": {"a": 20.845, "b": 3.812, "c": 15.786, "beta": 113.1}, "sites": [["Nb", "4i", 0.0386, 0, 0.1305], ["Nb", "4i", 0.0669, 0, 0.6016], ["Nb", "4i", 0.1191, 0, 0.4032], ["Nb", "4i", 0.1447, 0, 0.871], ["Nb", "4i", 0.2228, 0, 0.1324], ["Nb", "4i", 0.3011, 0, 0.4002], ["O", "2a", 0, 0, 0], ["O", "4i", 0.031, 0, 0.4385], ["O", "4i", 0.0567, 0, 0.8672], ["O", "4i", 0.0771, 0, 0.2831], ["O", "4i", 0.0992, 0, 0.7235], ["O", "4i", 0.1377, 0, 0.1385], ["O", "4i", 0.1659, 0, 0.5729], ["O", "4i", 0.1895, 0, 0.0013], ["O", "4i", 0.2184, 0, 0.4163], ["O", "4i", 0.249, 0, 0.8586], ["O", "4i", 0.2704, 0, 0.2776], ["O", "4i", 0.3336, 0, 0.1396], ["O", "4i", 0.3664, 0, 0.5563], ["O", "4i", 0.4131, 0, 0.413], ["O", "4i", 0.4547, 0, 0.8508]], "relaxed_in": "r²SCAN", "starting_structure": "a calculated one from the Materials Project"}, "ground_state": {"method": "r²SCAN", "program": "our DFT code", "energy_above_hull_meV_per_atom": 0, "magnetic_order": "ferromagnetic", "kind_of_order_is_decided_in_this_method": false}, "notes_on_the_results": {"notes": ["The imaginary modes weren't calculated again with more k-points, although too few can make one where the bands are steep.", "There are imaginary modes at 4 of the 6 wavevectors that were calculated. The lowest calculated mode is 70i cm⁻¹ at q = (0, 0, 1/2). It has 91% of its kinetic energy on Nb, and moves the atoms mostly along b. Nb moves furthest. So in r²SCAN the crystal would distort at 0 K, but that functional can invent such a mode in a magnetic metal. In our test it gave a stable ferromagnet (hcp Co) a mode of about 250i cm⁻¹ in two codes, where PBEsol has a real one at 266 cm⁻¹.", "The sums over the modes don't count as values, since they need every mode to be real. With every imaginary mode, which is 0.2% of all, taken as a real one of the same size, the sums over the zone give a mean frequency of 369 cm⁻¹, a zero-point energy of 68.5 meV per atom, and at 298 K an entropy of 18.9 and a heat capacity of 18.9 J/(K·mol of atoms). The lowest gap in the spectrum runs from 926 to 938 cm⁻¹.", "It's calculated as a metal, without LO–TO splitting, so if the real crystal has a gap, the top of each band of modes may be too low.", "The forces are those of its calculated ferromagnetic order at 0 K.", "The remaining notes are on the crystal's structure and ground state.", "The magnetic order is undecided, since the lowest states are too close to rank with confidence.", "The ground state's Fermi level lies about 0.7 eV above a gap of about 2.2 eV, with 2 electrons between them for every 41 atoms."]}, "run_times": {"this_property": ["Our DFT code, r²SCAN single point, 337 runs (spin-polarised): from 80 s (41 atoms, 96 k-points) to 13 min (82 atoms, 48 k-points) on 16 vCPUs (AMD EPYC), summing to 35 h.", "phonopy, phonon spectrum and thermal properties from given force constants (41 atoms): 7 s on 4 vCPUs (AMD EPYC).", "phonopy, phonon density of states from given force constants (41 atoms): 3 s on 4 vCPUs (AMD EPYC).", "phonopy, phonon dispersion from given force constants (41 atoms): 2 s on 4 vCPUs (AMD EPYC).", "Together these used 562 vCPU-hours."]}}